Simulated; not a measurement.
{"formula": "Y3Sc2Mg", "space_group": "P4/mmm", "property": "plasma frequency and Fermi velocity", "method": {"name": "r²SCAN", "program": "The DFT code and BoltzTraP2 26.3.1", "known_error": "In our tests on 28 metals, its plasma frequencies missed the measured ones by 13% in the median and were mostly too high, most of all in the magnets Fe and FeSn, at 1.7 and 2.6 times the measured."}, "notes": ["BoltzTraP2 interpolated the bands from 728 irreducible k-points. The sums over the Fermi surface are at 300 K, without spin–orbit coupling. The plasma frequency is Drude's, unscreened. All electrons are taken to have one mean free path λ, which isn't calculated. Correlations that make electrons heavier are left out.", "These are the figures of the magnetic order that is given, and can change much with that order.", "The remaining notes are on the crystal's structure and ground state.", "r²SCAN can give a metal moments that are too large, or that the real one lacks, and can choose the wrong order."], "caution": "The crystal's structure or ground state is in some doubt; see the notes after the results.", "structure": {"cell": {"a": 3.662, "c": 12.854}, "sites": [["Y", "1a", 0, 0, 0], ["Y", "2g", 0, 0, 0.3357], ["Sc", "2h", 0.5, 0.5, 0.1706], ["Mg", "1d", 0.5, 0.5, 0.5]], "relaxed_in": "r²SCAN", "starting_structure": "a calculated one from the Alexandria database"}, "values": {"plasma_frequency_eV": 2.26, "rms_fermi_velocity_1e5_m_per_s": 2.88, "resistivity_times_mean_free_path_1e-16_ohm_m2": 29.5, "lowest_plasma_frequency_eV": 1.67, "highest_plasma_frequency_eV": 2.5, "resistivity_times_mean_free_path_along_best_axis_1e-16_ohm_m2": 24.5, "resistivity_times_mean_free_path_along_worst_axis_1e-16_ohm_m2": 49.5, "spin_polarisation_of_current_percent": -14}, "ground_state": {"method": "r²SCAN", "program": "dft", "energy_above_hull_meV_per_atom": 54, "magnetic_order": "ferrimagnetic", "kind_of_order_is_decided_in_this_method": false}, "notes_on_the_results": {"notes": ["The plasma frequency is 2.50 eV in the ab plane and 1.67 along c, with a root mean square of 2.26.", "The resistivity times λ is 24.5 × 10⁻¹⁶ Ω m² in the ab plane and 49.5 along c, with a harmonic mean of 29.5.", "The mean plasma frequency is 1.49 eV for the majority spin and 1.70 eV for the minority spin, which add in squares. In these sums the two spins have 0.25 and 0.42 states per eV and atom, with root-mean-square velocities of 3.09 and 2.74 × 10⁵ m/s. With one relaxation time, the current's spin polarisation is 14%, in favour of the minority spin.", "The remaining notes are on the crystal's structure and ground state.", "The magnetic order is undecided, since the lowest states are too close to rank with confidence."]}, "run_times": {"this_property": ["r²SCAN single point with band energies, 7 runs (6 atoms, 512 k-points, spin-polarised): from 14 s (bands at 60 k-points) to 24 s (bands at 728 k-points) on 16 vCPUs (AMD EPYC), summing to 2.1 min.", "BoltzTraP2, band interpolation and Boltzmann transport, 4 runs (6 atoms, 15 bands): from 6 s (60 irreducible k-points) to 11 s (728 irreducible k-points) on 4 vCPUs (AMD EPYC), summing to 31 s.", "Together these used 36 vCPU-minutes."]}}